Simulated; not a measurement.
{"formula": "ZnGeAs2", "space_group": "P-4m2", "property": "band gap", "method": {"name": "HSE06, without phonons or spin–orbit coupling, but for the values that name the coupling", "program": "dft"}, "notes": ["The change that spin–orbit coupling makes to the gap is from HSE06 made self-consistent with it.", "The gap with the coupling is the one to compare with measurement.", "In our tests on 16 gaps under 4 eV, HSE06 with the coupling was 0.2 eV narrower than measured on average, and it can be 1 eV narrower in an ionic crystal."], "caution": "Some of these results are doubtful; see the notes after them.", "structure": {"cell": {"a": 3.98, "c": 5.685}, "sites": [["Zn", "1a", 0, 0, 0], ["Ge", "1c", 0.5, 0.5, 0.5], ["As", "2g", 0, 0.5, 0.2435]], "relaxed_in": "r²SCAN", "starting_structure": "a calculated one from the Materials Project"}, "values": {"band_gap_eV": 0.2, "gap_type": "indirect", "valence_top_at": "Γ", "conduction_bottom_at": "R", "least_direct_gap_eV": 0.24, "least_direct_gap_at": "Γ", "band_gap_with_spin_orbit_eV": 0.09, "least_direct_gap_with_spin_orbit_eV": 0.14}, "measured": ["Measured on ZnGeAs2 (chalcopyrite, I-42d): band gap 1.15 eV (at Γ).", "Measured on ZnGeAs2 (I-42d): band gap 1.15 eV.", "Measured on ZnGeAs2 (chalcopyrite, I-42d): band gap 1.15 eV (300 K).", "Measured on ZnGeAs2 (chalcopyrite, I-42d): band gap 1.16 eV."], "ground_state": {"method": "r²SCAN", "program": "dft", "energy_above_hull_meV_per_atom": 27, "band_gap_eV": 0.0, "magnetic_order": "none"}, "notes_on_the_results": {"notes": ["In so narrow a gap the coupling may have inverted the bands, which this calculation doesn't check.", "The remaining notes are on the crystal's structure and ground state.", "The crystal lies 27 meV per atom above another structure of this formula, a measured one (COD 2310650) in space group I-42d.", "The ground state's bands, in r²SCAN, touch or overlap only slightly, and that functional can close a real gap."], "on_the_method": {"known_error": "In our tests on 27 semiconductors to which it gave under 1 eV, HSE06 missed the measured gap by 0.2 eV on average."}}, "run_times": {"this_property": ["HSE06 single point with band energies, 3 runs (4 atoms, 245 k-points): from 18 s (bands at 2 k-points) to 23 s (bands at 5 k-points) on 16 vCPUs (AMD EPYC), summing to 61 s.", "r²SCAN+SOC single point with band energies (4 atoms, 294 k-points, with a search for the band edges over many further k-points): 6 s on 16 vCPUs (AMD EPYC).", "HSE06+SOC single point with band energies, 3 runs (4 atoms, 245 k-points): from 2.8 min (bands at 5 k-points) to 3.1 min (bands at 2 k-points) on 16 vCPUs (AMD EPYC), summing to 9.0 min.", "Together these used 2.7 vCPU-hours."]}}